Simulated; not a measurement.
{"formula": "C8H9NO3", "space_group": "P2_1", "property": "band gap", "method": {"name": "HSE06, without phonons or spin–orbit coupling, but for the values that name the coupling", "program": "dft", "known_error": ""}, "notes": ["Coordinates of k are in the reciprocal axes of the conventional cell."], "structure": {"cell": {"a": 4.731, "b": 9.934, "c": 8.197, "beta": 101.4}, "sites": [["C", "2a", 0.0079, 0, 0.056], ["C", "2a", 0.18, 0.1867, 0.6007], ["C", "2a", 0.2172, 0.4477, 0.0654], ["C", "2a", 0.2797, 0.0479, 0.5537], ["C", "2a", 0.3488, 0.9632, 0.712], ["C", "2a", 0.39, 0.2466, 0.7422], ["C", "2a", 0.4185, 0.5268, 0.1611], ["C", "2a", 0.4276, 0.6715, 0.1475], ["H", "2a", -0.0284, 0.1732, 0.6387], ["H", "2a", 0.1018, -0.0004, 0.4681], ["H", "2a", 0.1513, 0.9654, 0.764], ["H", "2a", 0.2243, 0.3393, 0.0824], ["H", "2a", 0.3002, 0.2914, 0.419], ["H", "2a", 0.231, 0.7868, 0.6307], ["H", "2a", 0.2818, 0.7191, 0.0447], ["H", "2a", 0.3907, 0.3555, 0.7535], ["H", "2a", 0.4527, 0.0633, 0.3611], ["O", "2a", 0.1223, 0.2727, 0.4605], ["O", "2a", 0.4165, 0.8283, 0.6821], ["O", "2a", 0.4743, 0.5584, 0.5192], ["N", "2a", 0.2011, 0.0407, 0.1532]], "relaxed_in": "r²SCAN+rVV10", "starting_structure": "a measured one from the Crystallography Open Database"}, "values": {"band_gap_eV": 3.4, "gap_type": "direct", "valence_top_at": "zone-boundary point k = (0.5, 0, 0)", "conduction_bottom_at": "zone-boundary point k = (0.5, 0, 0)", "least_direct_gap_eV": 3.4, "band_gap_with_spin_orbit_eV": 3.4}, "ground_state": {"method": "r²SCAN+rVV10", "program": "dft", "energy_above_hull_meV_per_atom": 275, "band_gap_eV": 2.53, "magnetic_order": "none"}, "notes_on_the_results": {"notes": ["The valence bands are as high at a point near k = (0.49, 0, −0.31), to within 0.01 eV.", "Spin–orbit coupling doesn't change the gap in r²SCAN on this structure, and so is taken not to change HSE06's.", "The remaining notes are on the crystal's structure and ground state.", "Its volume ends 6% smaller than in the measured structure from which it began. The calculation leaves out thermal and zero-point expansion."]}, "run_times": {"this_property": ["HSE06 single point with band energies (42 atoms, 24 k-points, bands at 5 k-points): 28 s on 16 vCPUs (AMD EPYC).", "r²SCAN single point (42 atoms, 24 k-points): 13 s on 4 vCPUs (AMD EPYC).", "r²SCAN single point (42 atoms, 108 k-points): 16 s on 16 vCPUs (AMD EPYC).", "r²SCAN single point with band energies, 2 runs (42 atoms, 24 k-points): 7 s (bands at 20 k-points) and 17 s (bands at 76 k-points) on 16 vCPUs (AMD EPYC).", "r²SCAN+SOC single point with band energies (42 atoms, 24 k-points, with a search for the band edges over many further k-points): 73 s on 16 vCPUs (AMD EPYC).", "Together these used 38 vCPU-minutes.", "Of these, the runs added for a study of the band edges with spin–orbit coupling (methods run: r²SCAN, r²SCAN+SOC) used 31 vCPU-minutes.", "A calculation may also rest on runs that weren't added for it."]}}